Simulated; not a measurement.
{"fragment": "SiIN(CH3)2", "formula": "SiC2H6NI", "face": "ZrSi₂(021)", "about": "Part of a network of reactions for the thermal atomic layer deposition of ZrSi2 on itself. The slab was cut from the crystal at rev-vdW-DF2's lattice (a = 3.698, b = 14.789, c = 3.674 Å), and is 8.9 Å thick, with its lowest 56% of atoms held and Si outermost. In rev-vdW-DF2 it had the lowest surface energy, by only 2.8%, of 36 endings of 9 low-index faces that aren't polar, each in its smallest cell, at chemical potentials midway between those of the film's equilibria with its two neighbouring solids. In rev-vdW-DF2's tests of this slab with Cl, CO and an adatom, a finer k-mesh than the energies' moved an energy of adsorption by up to 0.02 eV (1.3%), a wider cell (where the site was the same) by 0.03 eV (2.3%), and more held layers by 0.10 eV (7.1%), where the percentages are of those energies' mean size. By rev-vdW-DF2's static energies this ending would take up more Si even at the film's Si-poor limit, so a lone fragment here binds to a face that would probably be partly covered.", "method": "Plane-wave PAW DFT. rev-vdW-DF2 made the structures and vibrations, from starts that learned potentials proposed, and r²SCAN+rVV10, optB88-vdW and RPBE are single points on those structures. optB88-vdW is close kin to rev-vdW-DF2, so their agreement shows little, and RPBE has no dispersion, so it binds large fragments too weakly. A star marks what is adsorbed. Each fragment is alone in its cell on a clean face, where a film that grows is crowded and rough. Energies are electronic, with no zero-point energy unless they say so. The slab is Zr18Si36, with its lowest 30 atoms held, in a cell of 0.92 nm² by 27.5 Å, with a dipole correction. Its k-mesh is 2×2 shifted for structures and 3×3 for energies, which are extrapolated from a Gaussian smearing of 0.2 eV. Each energy had a search for lower electronic states. rev-vdW-DF2's also tested for a magnet, and the other methods have spin only where it found one. Free molecules and solids were relaxed in rev-vdW-DF2 too, in cells and meshes of their own, and each method has one cutoff for them and the slab. Atoms count as bonded within 1.22 times the sum of their covalent radii plus 0.1 Å, and hollows of different stacking aren't told apart. Wavenumbers are with the slab held still, so by the reduced mass the stretch of a bond to one of its atoms is too low, by up to about half where that atom is much the lighter.", "search": "The learned potential PET-MAD relaxed 112 starts, which were made by docking it at random sites. It then tried 96 changes to the lowest. Another learned potential relaxed 144 more starts. DFT relaxed 5 of the proposed structures.", "known_errors": ["Against 9 binding energies of H, O and small molecules on Ru, Rh and Ir, derived from measurements, the mean absolute error was 0.33 eV (29% of the mean size) in rev-vdW-DF2, 0.49 (43%) in r²SCAN+rVV10, 0.33 (29%) in optB88-vdW and 0.29 (25%) in RPBE. In rev-vdW-DF2, all of them were too strong. RPBE's error is mostly that of NH₃ and two alkanes, which it binds too weakly or not at all. In rev-vdW-DF2, 7 differences between them of over 0.2 eV (0.61 on average) were 25% off, and 100% had the right sign. So rev-vdW-DF2 missed our pass mark (0.2 eV and 25%, with differences under 50% off and 85% right in sign). Trends between faces are barely tested. No measured case had a halogen, a precursor or a large ligand, or was on Mo or a compound.", "A random 75 early fragments were searched again, about three times as hard and from another seed. In rev-vdW-DF2 that found a state over 0.1 eV lower (3% of a mean formation energy) in 6 of them, by at most 0.8 eV. The larger ones among them had had about 50 to 65 starts on PET-MAD, where later ones have 112."], "first_starts_that_became_something_else_on_PET-MAD": {"SiN(CH3)2* + I*": 49}, "formation_energy_eV": {"reaction": "2 CH4(g) + NH3(g) + SiH4(g) + HI(g) → SiIN(CH3)2* + 5 H2(g)", "rev-vdW-DF2": -0.56, "r²SCAN+rVV10": -0.43, "optB88-vdW": -0.59, "RPBE": 1.01, "range": "1.60 eV, 247% of their mean size (0.16 eV without RPBE)", "signs": "differ, but only by RPBE's"}, "in_rev-vdW-DF2": {"bonded": "Si to 2 Si and 1 Zr", "bonds_to_the_slab_Å": {"Si10–Si(s)": [2.39, 2.39], "Si10–Zr(s)": [3.3]}, "own_bonds_Å": {"C1–N5": 1.46, "N5–C6": 1.46, "N5–Si10": 1.72, "Si10–I11": 2.6}, "bader_charge_e": -0.15, "bader_charges_e": {"C1": 0.34, "N5": -1.47, "C6": 0.34, "Si10": 1.06, "I11": -0.46}, "work_function_eV": {"clean": 4.95, "with_it": 4.49}, "d_band_centre_of_the_bonded_atoms_when_clean_eV": 1.29, "largest_move_of_a_slab_atom_Å": 0.11, "wavenumbers_cm-1": "27 32 52 56 68 77 136 186 201 219 261 296 355 377 656 963 1047 1070 1116 1153 1259 1389 1412 1416 1428 1440 1460 2879 2885 2921 2928 2983 2985", "poses_and_their_eV_above_it_on_the_structures_mesh": [["Si to 2 Si and 1 Zr", 0.0], ["Si to 2 Si and 2 Zr", 0.0], ["Si to 2 Si and 1 Zr; I to 1 Zr", 0.01], ["Si to 2 Si and 2 Zr; I to 1 Zr", 0.03], ["N to 1 Si; Si to 2 Si and 1 Zr", 0.03]], "structure_Å": "C1 0.00 0.00 2.79; H2 0.81 0.53 2.26; H3 0.31 -0.12 3.85; H4 -0.91 0.63 2.77; N5 -0.27 -1.28 2.16; C6 -1.36 -2.02 2.79; H7 -1.12 -2.26 3.85; H8 -2.29 -1.42 2.77; H9 -1.54 -2.97 2.26; Si10 0.85 -2.04 1.10; I11 2.63 -3.24 2.57; Zr(s) 2.73 -3.30 -1.30; Si(s) 2.04 -0.67 -0.46; Si(s) 0.04 -3.65 -0.46"}, "run_times": ["a search for a fragment's poses with the learned potential PET-MAD (65 atoms): 512 s on 16 vCPUs (AMD EPYC).", "relaxations with a learned potential, and not DFT (65 atoms): 23 s on one shared H100.", "rev-vdW-DF2 relaxation of a slab, 6 runs (54 to 65 atoms): 18 to 161 s each on 16 vCPUs (AMD EPYC, Intel Xeon).", "rev-vdW-DF2 single point on a slab, with a search for lower electronic states, 4 runs (54 to 65 atoms): 10 to 330 s each on 16 vCPUs (AMD EPYC, Intel Xeon).", "r²SCAN+rVV10 single point on a slab, with a search for lower electronic states, 2 runs (54 to 65 atoms): 78 to 227 s each on 16 vCPUs (AMD EPYC, Intel Xeon).", "optB88-vdW single point on a slab, with a search for lower electronic states, 2 runs (54 to 65 atoms): 30 to 75 s each on 16 vCPUs (AMD EPYC, Intel Xeon).", "RPBE single point on a slab, with a search for lower electronic states, 2 runs (54 to 65 atoms): 20 to 42 s each on 16 vCPUs (AMD EPYC, Intel Xeon).", "rev-vdW-DF2 force constants of an adsorbate by finite differences in the DFT code, 2 runs (65 atoms): 316 to 333 s each on 16 vCPUs (AMD EPYC)."]}